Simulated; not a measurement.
{"material": "Pb(001) on TiO₂(101) (anatase structure)", "family": "metal films on oxides and halides", "design": {"metal": "Pb(001)", "substrate": "anatase(101)"}, "interface": "Pb(001) on TiO₂(101) (anatase structure)", "metal_structure": "fcc", "model": "A clean film on a clean face, at 0 K. It is strained to a common cell with at least six of its atoms to a layer, and never to a smaller one or a multiple of that, even where the two lattices match, so it usually meets the face at many different sites. The work of adhesion is the work to part them, or twice the metal's surface energy if that is less. The contact angle follows from it by the Young–Dupré equation.", "method": "r²SCAN+rVV10 with PAW at 450 eV, in the DFT code. The learned potential PET-MAD searched for the face's reconstruction and the film's placing, and DFT relaxed the lowest that it found, with the ceramic's lower half held and the film's outer layers rigid. There is no dipole correction. Each material's crystal and surface energy, and an insulator's band edges, were calculated once beforehand, and aren't among this design's timed runs.", "check_against_measurements": {"summary": "The work of adhesion was compared with published wetting, mostly read at second hand (Harding 1970, Ogino 1973, Li 1992, Gladkikh 2015, and others). Nearly all is of liquid drops, whose works were divided by 0.78, the median ratio of the liquids' measured tensions to the calculated surface energies. On 46 pairs, changes were 0.73 J/m² off, against 0.84 for predicting none, but changes of substrate alone were no better than predicting none, and Fe, Co and Ni on silica came out about 1 J/m² too low. So the least change is supported only for a change of metal. A single contact angle, fitted to all pairs, does better, at 0.60. Pairs that reacted in the laboratory were left out, though some are allowed here, such as Ti on MgO. The angle was not scored, and the height and the barrier are unchecked. Three pairs that were found later, on Y₂O₃ and BaTiO₃, were missed by 0.4 to 0.6 J/m², and leave those figures nearly as they are. Only 16 of the listed crystals were compared, so the rest are unchecked, as are films of Sb, Bi and compounds.", "properties": {"work of adhesion": {"bar": "missed, with an error in a change of 0.73 J/m² where at most 0.45 was allowed, and 73% of signs right where 80% were needed", "least_change_taken_as_resolved": "0.8 J/m²"}}, "failed": {"a work of adhesion's change between two substrates": "an error in a change of 0.68 J/m², against a bar of 0.45 and 0.60 for predicting no change"}}, "warnings": ["A barrier below about 1 eV may be no barrier at all, since r²SCAN's Fermi level stops near its own conduction edge, which lies up to 0.8 eV below HSE06's.", "There is no Hubbard U, and no spin unless the metal is a magnet, so electrons that pass to the oxide's cations are poorly described."], "work_of_adhesion_J_per_m2": 0.45, "work_to_part_J_per_m2": 0.45, "work_to_part_before_sides_relax_J_per_m2": 0.52, "work_to_part_by_PET_MAD_J_per_m2": 0.23, "given_back_as_sides_relax_J_per_m2": {"film": 0.01, "ceramic": 0.06}, "contact_angle_degrees": 93, "metal_surface_energy_J_per_m2": 0.47, "ceramic_surface_energy_mean_of_both_faces_J_per_m2": 0.91, "first_layer_above_highest_ceramic_atom_angstrom": 2.46, "first_layer_to_nearest_ceramic_atom": {"Pb–O": {"least_angstrom": 2.71, "mean_angstrom": 3.03, "film_atoms": 8, "film_atoms_near_the_least": 4, "near_means_within_angstrom": 0.35}, "Pb–Ti": {"least_angstrom": 3.79, "mean_angstrom": 3.91, "film_atoms": 8, "film_atoms_near_the_least": 8, "near_means_within_angstrom": 0.35}}, "in_the_top_angstrom_of_a_cell_of_the_bare_face": "2 O and 1 Ti", "area_angstrom2": 96.7, "film_principal_strains": [0.0133, -0.0275], "angle_as_laid_between_film_shortest_in_plane_bond_and_face_shortest_repeat_degrees": 21.2, "k_mesh": [4, 2, 1], "electron_barrier_with_HSE06_edges_eV": 0.21, "ceramic_HSE06_gap_on_its_mesh_eV": 3.67, "barrier_range_over_the_middle_atoms_eV": 0.29, "barrier_definition": "The bulk's HSE06 conduction edge, lined up on the electrostatic potential at the slab's middle atoms, less the slab's r²SCAN+rVV10 Fermi level. The range is the span of those atoms' line-ups. That span is between single sites of a thin, relaxed slab, and isn't the mean's error. In 173 test designs the innermost atoms alone moved the mean by at most about 0.25 eV.", "bulk_HSE06_and_r2SCAN_edges_seconds_on_16_CPUs": 140, "structure_relaxed_by_PET_MAD": {"cell_angstrom": [[2.85, -7.086, 0.0], [12.227, 3.543, 0.0], [0.0, 0.0, 30.721]], "elements": ["O", "O", "O", "O", "O", "Ti", "Ti", "Ti", "Ti", "Ti", "O", "O", "O", "O", "O", "O", "O", "O", "O", "O", "Ti", "Ti", "Ti", "Ti", "Ti", "O", "O", "O", "O", "O", "O", "O", "O", "O", "O", "Ti", "Ti", "Ti", "Ti", "Ti", "O", "O", "O", "O", "O", "O", "O", "O", "O", "O", "Ti", "Ti", "Ti", "Ti", "Ti", "O", "O", "O", "O", "O", "O", "O", "O", "O", "O", "Ti", "Ti", "Ti", "Ti", "Ti", "O", "O", "O", "O", "O", "O", "O", "O", "O", "O", "Ti", "Ti", "Ti", "Ti", "Ti", "O", "O", "O", "O", "O", "Pb", "Pb", "Pb", "Pb", "Pb", "Pb", "Pb", "Pb", "Pb", "Pb", "Pb", "Pb", "Pb", "Pb", "Pb", "Pb", "Pb", "Pb", "Pb", "Pb", "Pb", "Pb", "Pb", "Pb", "Pb", "Pb", "Pb", "Pb", "Pb", "Pb", "Pb", "Pb"], "positions_angstrom": [[9.62, -1.533, 5.5], [4.159, -1.533, 5.5], [10.925, 2.01, 5.5], [8.315, -5.076, 5.5], [2.854, -5.076, 5.5], [8.11, -0.976, 6.312], [2.649, -0.976, 6.312], [9.415, 2.567, 6.312], [6.805, -4.518, 6.312], [13.571, -0.976, 6.312], [6.968, -2.567, 6.119], [1.507, -2.567, 6.119], [8.273, 0.976, 6.119], [5.663, -6.11, 6.119], [12.429, -2.567, 6.119], [6.27, -0.298, 6.902], [0.809, -0.298, 6.902], [10.425, -3.84, 6.902], [4.964, -3.84, 6.902], [11.731, -0.298, 6.902], [5.271, -1.941, 6.95], [12.037, 1.602, 6.95], [6.576, 1.602, 6.95], [3.965, -5.484, 6.95], [10.732, -1.941, 6.95], [8.954, -1.286, 7.853], [3.493, -1.286, 7.853], [10.259, 2.257, 7.853], [7.648, -4.829, 7.853], [2.187, -4.829, 7.853], [5.6, -2.063, 8.957], [12.366, 1.48, 8.957], [6.906, 1.48, 8.957], [4.295, -5.606, 8.957], [11.061, -2.063, 8.957], [9.377, -1.443, 9.723], [3.916, -1.443, 9.723], [10.682, 2.1, 9.723], [8.071, -4.986, 9.723], [2.61, -4.986, 9.723], [8.376, -3.086, 9.87], [2.915, -3.086, 9.87], [9.681, 0.457, 9.87], [4.22, 0.457, 9.87], [13.836, -3.086, 9.87], [7.626, -0.798, 10.411], [2.166, -0.797, 10.413], [11.782, -4.34, 10.414], [6.321, -4.34, 10.413], [13.087, -0.798, 10.412], [6.592, -2.429, 10.48], [1.129, -2.428, 10.48], [7.894, 1.115, 10.482], [5.285, -5.971, 10.483], [12.053, -2.429, 10.481], [4.953, -1.827, 11.358], [11.72, 1.717, 11.355], [6.259, 1.716, 11.354], [3.648, -5.37, 11.356], [10.414, -1.829, 11.357], [7.064, -2.596, 12.428], [1.602, -2.601, 12.425], [8.368, 0.939, 12.428], [5.759, -6.143, 12.433], [12.526, -2.599, 12.432], [5.32, -1.964, 13.334], [12.091, 1.575, 13.338], [6.63, 1.573, 13.34], [4.016, -5.509, 13.337], [10.78, -1.963, 13.331], [5.626, -0.063, 13.411], [0.166, -0.064, 13.411], [9.784, -3.605, 13.411], [4.324, -3.606, 13.411], [11.088, -0.064, 13.403], [9.075, -1.334, 14.175], [3.612, -1.332, 14.17], [10.38, 2.212, 14.172], [7.768, -4.872, 14.176], [2.307, -4.876, 14.176], [7.946, -2.926, 13.92], [2.482, -2.925, 13.921], [9.246, 0.621, 13.928], [3.783, 0.623, 13.935], [13.404, -2.925, 13.928], [6.434, -2.384, 14.824], [13.199, 1.16, 14.814], [7.737, 1.172, 14.813], [5.122, -5.911, 14.821], [11.891, -2.376, 14.826], [18.44, -4.698, 17.598], [15.872, -2.478, 17.509], [16.074, -7.334, 17.526], [23.366, -4.258, 17.584], [20.775, -2.021, 17.584], [21.033, -6.872, 17.421], [25.71, -1.573, 17.599], [26.016, -6.444, 17.417], [18.535, -7.166, 19.929], [15.946, -4.925, 19.942], [13.346, -2.698, 19.922], [23.479, -6.702, 19.924], [20.879, -4.504, 19.94], [18.291, -2.248, 19.933], [25.817, -4.068, 19.933], [23.234, -1.807, 19.94], [18.415, -4.681, 22.744], [15.817, -2.467, 22.744], [16.07, -7.338, 22.744], [23.356, -4.238, 22.744], [20.759, -2.024, 22.744], [21.012, -6.896, 22.744], [25.7, -1.581, 22.744], [25.953, -6.453, 22.744], [18.541, -7.117, 25.221], [15.944, -4.903, 25.221], [13.347, -2.688, 25.221], [23.483, -6.674, 25.221], [20.885, -4.46, 25.221], [18.288, -2.246, 25.221], [25.827, -4.017, 25.221], [23.23, -1.803, 25.221]]}, "structure_relaxed_by_DFT": {"cell_angstrom": [[2.85, -7.086, 0.0], [12.227, 3.543, 0.0], [0.0, 0.0, 30.721]], "elements": ["O", "O", "O", "O", "O", "Ti", "Ti", "Ti", "Ti", "Ti", "O", "O", "O", "O", "O", "O", "O", "O", "O", "O", "Ti", "Ti", "Ti", "Ti", "Ti", "O", "O", "O", "O", "O", "O", "O", "O", "O", "O", "Ti", "Ti", "Ti", "Ti", "Ti", "O", "O", "O", "O", "O", "O", "O", "O", "O", "O", "Ti", "Ti", "Ti", "Ti", "Ti", "O", "O", "O", "O", "O", "O", "O", "O", "O", "O", "Ti", "Ti", "Ti", "Ti", "Ti", "O", "O", "O", "O", "O", "O", "O", "O", "O", "O", "Ti", "Ti", "Ti", "Ti", "Ti", "O", "O", "O", "O", "O", "Pb", "Pb", "Pb", "Pb", "Pb", "Pb", "Pb", "Pb", "Pb", "Pb", "Pb", "Pb", "Pb", "Pb", "Pb", "Pb", "Pb", "Pb", "Pb", "Pb", "Pb", "Pb", "Pb", "Pb", "Pb", "Pb", "Pb", "Pb", "Pb", "Pb", "Pb", "Pb"], "positions_angstrom": [[9.62, -1.533, 5.5], [4.159, -1.533, 5.5], [10.925, 2.01, 5.5], [8.315, -5.076, 5.5], [2.854, -5.076, 5.5], [8.11, -0.976, 6.312], [2.649, -0.976, 6.312], [9.415, 2.567, 6.312], [6.805, -4.518, 6.312], [13.571, -0.976, 6.312], [6.968, -2.567, 6.119], [1.507, -2.567, 6.119], [8.273, 0.976, 6.119], [5.663, -6.11, 6.119], [12.429, -2.567, 6.119], [6.27, -0.298, 6.902], [0.809, -0.298, 6.902], [10.425, -3.84, 6.902], [4.964, -3.84, 6.902], [11.731, -0.298, 6.902], [5.271, -1.941, 6.95], [12.037, 1.602, 6.95], [6.576, 1.602, 6.95], [3.965, -5.484, 6.95], [10.732, -1.941, 6.95], [8.954, -1.286, 7.853], [3.493, -1.286, 7.853], [10.259, 2.257, 7.853], [7.648, -4.829, 7.853], [2.187, -4.829, 7.853], [5.6, -2.063, 8.957], [12.366, 1.48, 8.957], [6.906, 1.48, 8.957], [4.295, -5.606, 8.957], [11.061, -2.063, 8.957], [9.377, -1.443, 9.723], [3.916, -1.443, 9.723], [10.682, 2.1, 9.723], [8.071, -4.986, 9.723], [2.61, -4.986, 9.723], [8.376, -3.086, 9.87], [2.915, -3.086, 9.87], [9.681, 0.457, 9.87], [4.22, 0.457, 9.87], [13.836, -3.086, 9.87], [7.624, -0.794, 10.404], [2.164, -0.794, 10.408], [11.78, -4.337, 10.411], [6.318, -4.337, 10.409], [13.084, -0.794, 10.405], [6.595, -2.428, 10.494], [1.132, -2.427, 10.496], [7.898, 1.115, 10.499], [5.289, -5.971, 10.499], [12.057, -2.428, 10.497], [4.952, -1.814, 11.351], [11.718, 1.73, 11.35], [6.257, 1.73, 11.35], [3.646, -5.355, 11.351], [10.412, -1.813, 11.352], [7.067, -2.578, 12.422], [1.604, -2.589, 12.422], [8.368, 0.951, 12.428], [5.759, -6.127, 12.432], [12.528, -2.575, 12.43], [5.325, -1.928, 13.316], [12.092, 1.61, 13.322], [6.633, 1.606, 13.322], [4.024, -5.474, 13.317], [10.787, -1.925, 13.312], [5.634, -0.038, 13.426], [0.172, -0.035, 13.424], [9.793, -3.578, 13.423], [4.332, -3.58, 13.424], [11.096, -0.037, 13.427], [9.076, -1.305, 14.136], [3.612, -1.304, 14.125], [10.376, 2.243, 14.126], [7.769, -4.844, 14.133], [2.312, -4.846, 14.144], [7.952, -2.902, 13.922], [2.484, -2.901, 13.928], [9.243, 0.646, 13.944], [3.784, 0.646, 13.947], [13.409, -2.899, 13.936], [6.447, -2.352, 14.812], [13.21, 1.199, 14.806], [7.742, 1.21, 14.808], [5.133, -5.875, 14.816], [11.903, -2.342, 14.82], [18.385, -4.76, 17.342], [15.746, -2.569, 17.261], [15.998, -7.396, 17.268], [23.338, -4.308, 17.326], [20.684, -2.104, 17.311], [20.91, -6.988, 17.215], [25.638, -1.667, 17.33], [25.884, -6.567, 17.199], [18.458, -7.225, 19.693], [15.872, -4.999, 19.664], [13.275, -2.774, 19.67], [23.405, -6.768, 19.683], [20.818, -4.569, 19.667], [18.22, -2.339, 19.678], [25.757, -4.131, 19.683], [23.16, -1.899, 19.67], [18.38, -4.737, 22.324], [15.782, -2.523, 22.324], [16.035, -7.395, 22.324], [23.321, -4.295, 22.324], [20.724, -2.08, 22.324], [20.977, -6.952, 22.324], [25.665, -1.637, 22.324], [25.918, -6.509, 22.324], [18.506, -7.173, 24.801], [15.909, -4.959, 24.801], [13.312, -2.745, 24.801], [23.448, -6.73, 24.801], [20.85, -4.516, 24.801], [18.253, -2.302, 24.801], [25.792, -4.073, 24.801], [23.194, -1.859, 24.801]]}, "run_times": ["search of a film's placings with PET-MAD (122 atoms): 95 s on 16 vCPUs (AMD EPYC).", "r²SCAN+rVV10 relaxation of a slab, 5 runs (32 to 122 atoms): 25 to 332 s each on 16 vCPUs (AMD EPYC, Intel Xeon).", "r²SCAN+rVV10 levels of a slab (122 atoms): 148 s on 16 vCPUs (Intel Xeon)."]}